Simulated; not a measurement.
{"formula": "TlPb2BrCl4", "space_group": "C2/m", "property": "band gap", "method": {"name": "HSE06, without phonons or spin–orbit coupling, but for the values that name the coupling", "program": "dft", "known_error": "In our tests on ten halides of Tl or Pb, HSE06 without spin–orbit coupling missed the measured gap by 0.3 eV on average, either way."}, "notes": ["The change that spin–orbit coupling makes to the gap is from HSE06 made self-consistent with it.", "In our tests on five halides of Tl or Pb, HSE06's gap with the coupling was 0.4 to 1.0 eV narrower than the measured one.", "Coordinates of k are in the reciprocal axes of the conventional cell."], "caution": "The crystal's structure or ground state is in some doubt; see the notes after the results.", "structure": {"cell": {"a": 14.351, "b": 4.183, "c": 8.088, "beta": 109.61}, "sites": [["Tl", "2a", 0, 0, 0], ["Pb", "4i", 0.1795, 0, 0.6994], ["Br", "2d", 0, 0.5, 0.5], ["Cl", "4i", 0.1885, 0, 0.3319], ["Cl", "4i", 0.3488, 0, 0.0496]], "relaxed_in": "r²SCAN+rVV10", "starting_structure": "a calculated one from the Alexandria database"}, "values": {"band_gap_eV": 3.69, "gap_type": "indirect, but nearly direct", "valence_top_at": "zone-boundary point k = (1, 0, 0)", "conduction_bottom_at": "zone-boundary point k = (1, 0, −0.5)", "least_direct_gap_eV": 3.7, "least_direct_gap_at": "zone-boundary point k = (1, 0, 0)", "band_gap_with_spin_orbit_eV": 3.12, "gap_type_with_spin_orbit": "indirect", "least_direct_gap_with_spin_orbit_eV": 3.16}, "ground_state": {"method": "r²SCAN+rVV10", "program": "dft", "energy_above_hull_meV_per_atom": 45, "band_gap_eV": 3.12, "band_gap_with_spin_orbit_eV": 2.57, "magnetic_order": "none"}, "notes_on_the_results": {"notes": ["The remaining notes are on the crystal's structure and ground state.", "The crystal's relaxation moved far from the starting structure."]}, "run_times": {"this_property": ["HSE06 single point with band energies, 2 runs (8 atoms): 8 s (16 k-points, bands at 1 k-point) and 14 s (30 k-points, bands at 7 k-points) on 16 vCPUs (Intel Xeon).", "HSE06+SOC single point with band energies (8 atoms, 16 k-points, bands at 1 k-point): 48 s on 16 vCPUs (Intel Xeon).", "Together these used 19 vCPU-minutes."]}}